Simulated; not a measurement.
{"material": "amorphous Hf₇₀Ba₃₀ oxide", "nominal_atomic_percent": {"Ba": 11.11, "Hf": 25.93, "O": 62.96}, "how_its_cells_were_made": "The learned potential PET-MAD-S 1.6 cooled 6 melts of about 100 atoms (starting temperature 4400 to 4500 K) at 96 to 99 K/ps, with its pressure corrected to DFT's, to 45% of their starting temperature, and then to 300 K in a few ps. VASP, in r²SCAN+rVV10 without spin, then relaxed each glass's atoms and volume at 0 K. Springs kept the hot anions from pairing. So fast a quench leaves more disorder than a real glass has, and the composition may really crystallise or unmix.", "cell": "Number 6 of 6. One cell's values scatter about the glass's.", "atoms_in_the_cell": {"Ba": 12, "Hf": 26, "O": 64}, "structure": {"method": "A learned potential's quench, last relaxed in r²SCAN+rVV10 by our DFT code.", "cubic_cell_side_angstrom": 11.484, "positions_angstrom": {"Ba": [[10.78, 9.11, 2.64], [4.39, 3.88, 3.76], [9.75, 7.11, 9.59], [0.48, 6.62, 4.62], [8.1, 5.05, 3.94], [0.03, 10.77, 10.15], [1.71, 9.31, 6.96], [9.18, 1.34, 1.66], [7.01, 10.35, 7.87], [9.44, 2.12, 8.96], [7.09, 9.06, 3.34], [2.61, 2.09, 0.81]], "Hf": [[5.42, 6.63, 1.33], [7.61, 10.02, 11.39], [5.53, 8.13, 10.09], [7.52, 4.7, 11.29], [1.32, 1.45, 7.5], [9.3, 8.18, 5.85], [4.84, 2.15, 7.66], [1.66, 0.7, 3.89], [5.59, 0.62, 2.45], [3.64, 7.5, 3.95], [4.32, 10.98, 5.03], [10.84, 4.71, 1.27], [4.27, 5.0, 10.31], [2.11, 6.21, 1.34], [10.64, 4.68, 6.98], [3.71, 10.88, 9.84], [10.02, 11.03, 5.97], [2.07, 7.62, 10.07], [5.69, 7.29, 6.29], [7.05, 4.3, 7.68], [0.8, 3.97, 10.24], [10.87, 2.75, 4.46], [6.31, 1.76, 10.6], [2.74, 9.64, 1.75], [7.27, 1.54, 5.15], [3.03, 5.01, 7.23]], "O": [[0.76, 2.12, 9.23], [8.41, 0.66, 6.58], [3.52, 8.96, 9.29], [3.9, 7.05, 11.02], [0.6, 8.58, 9.19], [5.54, 10.18, 10.41], [1.25, 2.59, 3.56], [3.78, 1.15, 3.64], [4.4, 10.32, 2.8], [7.58, 8.63, 9.91], [9.32, 9.62, 7.31], [6.06, 2.88, 6.08], [1.37, 11.12, 2.25], [3.8, 6.27, 5.83], [6.25, 11.38, 4.45], [4.62, 1.2, 9.45], [6.47, 2.22, 3.27], [10.88, 4.59, 8.96], [4.4, 8.94, 5.41], [10.53, 4.65, 4.94], [10.14, 3.56, 2.63], [10.95, 3.07, 11.41], [7.96, 2.72, 11.39], [5.52, 6.82, 3.57], [6.81, 5.22, 1.68], [8.8, 3.72, 6.96], [11.27, 0.62, 4.61], [3.97, 5.08, 1.02], [2.35, 11.43, 8.49], [1.17, 5.25, 6.75], [7.13, 11.13, 1.63], [6.1, 6.2, 10.8], [4.88, 4.35, 8.2], [9.53, 9.99, 0.42], [7.91, 5.0, 9.29], [5.07, 1.36, 0.71], [0.2, 6.39, 2.07], [1.01, 6.04, 10.77], [1.68, 8.31, 0.54], [2.71, 10.89, 0.02], [5.67, 3.67, 10.77], [11.14, 9.05, 5.5], [2.62, 5.87, 3.35], [5.62, 7.68, 8.16], [11.37, 0.04, 7.48], [2.98, 2.84, 7.03], [3.74, 7.76, 1.94], [2.93, 6.11, 8.83], [9.32, 5.53, 0.28], [6.7, 5.63, 6.21], [7.23, 8.42, 5.89], [2.81, 3.67, 10.17], [2.09, 8.81, 3.57], [2.41, 11.48, 5.63], [11.43, 2.69, 6.5], [1.38, 4.31, 1.0], [6.33, 8.39, 0.79], [9.93, 6.59, 6.92], [7.76, 0.24, 10.29], [9.26, 7.36, 4.01], [4.97, 0.36, 6.72], [8.97, 2.08, 4.33], [6.73, 2.38, 8.59], [9.06, 10.19, 4.43]]}}, "density": {"method": "The volume that VASP's r²SCAN+rVV10 gave after the learned potential's quench.", "known_error": "It was 4% from the measured density (root mean square) in 45 oxide glasses and dense films.", "g_per_cm3": 8.02}, "thermal_conductivity": {"method": "Calculated by the harmonic theory of Allen and Feldman, in r²SCAN+rVV10 without spin, by our plane-wave PAW DFT code. That relaxed the cell's atoms again at its volume, to 0.003 eV/Å, and found its force constants by perturbation theory, at 500 eV and Γ. They were interpolated to 4×4×4 wavevectors, with the long-ranged forces of the Born charges. A mode's diffusivity sums its couplings to the others by the heat flux, and we gave that sum's delta function a Gaussian's standard deviation of 0.91 meV, which is four spacings of the lower half of the modes. The modes have Bose–Einstein statistics, and the structure is frozen at every temperature. Anharmonicity, the long free paths of sound waves, any electrons' heat and a film's interfaces are left out.", "known_error": "It usually reads low, and it failed its check on films. For about 55 bulk oxide glasses at room temperature, it gave a median 0.8 of the measured value, and 0.65 to 1.1 for eight in ten. About a quarter of those were measured as diffusivities, which we multiplied by our own heat capacities. For 19 oxide and nitride films the median was 0.8 too, but that range was 0.5 to 1.6, and it predicted the changes between one laboratory's films no better than assuming none. In–Zn and In–Ga–Zn oxides read 0.45 to 0.75, and no oxide of Hf or Zr could be checked. Other temperatures are nearly unchecked, and the cold values can be much lower still, as Si₃N₄'s was at 100 K.", "at_300_k_w_per_m_k": 0.66, "along_x_y_and_z_at_300_k_w_per_m_k": [0.66, 0.657, 0.663], "by_temperature_w_per_m_k": {"100 K": 0.362, "150 K": 0.476, "200 K": 0.559, "250 K": 0.618, "300 K": 0.66, "400 K": 0.712, "500 K": 0.74, "600 K": 0.757}}, "dielectric_response": {"method": "Perturbation theory in r²SCAN+rVV10 by our DFT code, on a shifted 2×2×2 mesh, with the ions' part from the harmonic modes at Γ. One soft mode can dominate that part in a cell.", "known_error": "These weren't themselves checked against measurements. In 356 oxide cells both constants were a median 2% above those of a method in VASP, whose static constant erred by about 25% against measured oxides. That one was 1.6 to 1.8 times too high for five of nine films with much La or Zr, and only 0.4 to 0.6 of the four highest measured constants, those of Nb₂O₅, SrTa₂O₆, LaLuO₃ and a bismuth borate.", "electronic_dielectric_constant": 4.0, "static_dielectric_constant": 20.4, "mean_born_charges_e": {"Ba": 2.81, "Hf": 4.79, "O": -2.47}}, "run_times": ["r²SCAN+rVV10 relaxation, perturbation theory with a field and Allen–Feldman sums in our DFT code (102 atoms): 1,041 s on 16 vCPUs (AMD EPYC)."]}